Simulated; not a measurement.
{"formula": "Co3Pt", "space_group": "Pmmn", "property": "electric field gradients and quadrupole couplings", "method": {"name": "r²SCAN", "program": "dft", "known_error": "These runs use the DFT code's usual PAW data, as the ground state did."}, "notes": ["The gradients are for atoms at rest. Vzz is the tensor's principal value of largest size. A coupling is the size of eQVzz/h, for the isotope's tabulated quadrupole moment Q (Stone, IAEA, INDC(NDS)-0833, 2021). A site's number counts its element's sites in the structure's order.", "Spin–orbit coupling is left out, which can move the gradients at and beside Pt. In our tests it moved some heavy elements' by next to nothing, and Bi's in Bi₂Se₃ by over half.", "We haven't compared a gradient at Pt with measurement, so the known error doesn't cover it.", "The gradients are those of the magnetic state, whose order, uneven filling of the orbitals or slight distortion can give a site a gradient or an asymmetry that the structure's symmetry forbids. Where it makes a site's atoms differ, the largest is given. An NQR line leaves out the hyperfine field of that order, which would split it.", "The remaining notes are on the crystal's structure and ground state.", "r²SCAN puts the magnetic metals Cr, Fe and Co too low in energy beside many of their compounds, so one that has been made can seem unstable, most of all where that element is among its competing phases.", "r²SCAN can give a metal moments that are too large, or that the real one lacks, and can choose the wrong order."], "caution": "Some of these results are doubtful; see the notes after them.", "values": {"sites": {"Co1": {"Vzz_1e21_V_per_m2": 1.7, "asymmetry": 0.12, "isotope": "59Co", "quadrupole_coupling_size_MHz": 17.3, "highest_NQR_line_MHz": 3.7}, "Co2": {"Vzz_1e21_V_per_m2": 1.39, "asymmetry": 0.04, "isotope": "59Co", "quadrupole_coupling_size_MHz": 14.1, "highest_NQR_line_MHz": 3.01}, "Pt": {"Vzz_1e21_V_per_m2": -0.91, "asymmetry": 0.37, "Vzz_axis": "along a"}}}, "structure": {"origin_choice": 2, "cell": {"a": 4.118, "b": 5.183, "c": 4.495}, "sites": [["Co", "2a", 0.25, 0.25, 0.1904], ["Co", "4e", 0.25, 0.5026, 0.6573], ["Pt", "2b", 0.25, 0.75, 0.1605]], "relaxed_in": "r²SCAN", "starting_structure": "a calculated one from the Alexandria database"}, "ground_state": {"method": "r²SCAN", "program": "dft", "energy_above_hull_meV_per_atom": 21, "magnetic_order": "ferromagnetic"}, "notes_on_the_results": {"notes": ["At Pt, a coarser mesh of k-points changes the gradient by 8%.", "By Löwdin's projections in the DFT code, Pt's d orbitals hold 9.06 electrons, and dxy + dx²−y² − (dxz + dyz)/2 − dz² is −0.01, with z along the axis of Vzz. These counts move charge from anions to cations, so they compare only between sites with like neighbours, and to about 0.03 electron. A positive imbalance makes Vzz more positive, but uneven p orbitals, which aren't counted, often outweigh it.", "The gradient at Pt is what is left of large parts that cancel.", "At Co1 and Co2, a coarser mesh of k-points may change the gradient by up to a quarter, or by 0.04 × 10²¹ V/m² where it is small.", "The remaining notes are on the crystal's structure and ground state.", "The crystal lies 21 meV per atom above another structure of this formula, one from the Materials Project in space group P6_3/mmc."]}, "run_times": {"this_property": ["r²SCAN single point with electric field gradients (8 atoms, 4,004 k-points, spin-polarised): 2.1 min on 16 vCPUs (Intel Xeon).", "r²SCAN single point with electric field gradients on a coarser k-mesh as a check (8 atoms, 1,980 k-points, spin-polarised): 1.9 min on 16 vCPUs (Intel Xeon).", "r²SCAN single point (8 atoms, 882 k-points, spin-polarised): 41 s on 16 vCPUs (AMD EPYC).", "Together these used 74 vCPU-minutes."]}}